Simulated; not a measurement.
{"formula": "Mn3Al2Si3O12", "space_group": "Ia-3d", "property": "the elastic constants, and the bulk, shear and Young's moduli", "method": {"name": "small strains, starting from the crystal as relaxed in optB88-vdW", "program": "VASP 6.6.1", "run_in": "optB88-vdW", "as_run": ["VASP strained the relaxed crystal, in optB88-vdW."], "in_general": "The cell is strained slightly along each independent direction, its atoms are relaxed, and the elastic constants are read from the stresses, in the ground state's own method and magnetic order. The moduli are Hill's means for a dense polycrystal at 0 K. They say how a perfect crystal gives at first, and nothing of when it yields or breaks. Our DFT code, VASP or ABINIT gives the forces and stresses, and our own scripts fit the constants to them. Outside our DFT code they also relax the atoms, and they correct VASP's stress for its cutoff."}, "notes": ["VASP strained the relaxed crystal, in optB88-vdW."], "values": {"bulk_modulus_in_GPa": 166, "shear_modulus_in_GPa": 85, "Young's_modulus_in_GPa": 217}, "structure": {"cell": {"a": 11.682}, "sites": [["Mn", "24c", 0.125, 0, 0.25], ["Al", "16a", 0, 0, 0], ["Si", "24d", 0.375, 0, 0.25], ["O", "96h", 0.0346, 0.0478, 0.6522]], "relaxed_in": "optB88-vdW", "starting_structure": "a measured one from the Crystallography Open Database"}, "notes_on_the_results": {"notes": ["Elastic constants in GPa (atoms relaxed under strains of about 1%, averaged over magnetic domains): C₁₁ = 285, C₁₂ = 107, C₄₄ = 81.9.", "A polycrystal, by Hill's mean: bulk modulus 166 GPa, shear modulus 84.7 GPa, Young's modulus 217 GPa, Poisson's ratio 0.28."]}, "run_times": {"this_calculation": ["The learned potential PET-OMat, finite-difference Hessian to precondition DFT's relaxation, 5 runs (80 atoms): 30 to 77 s each on 4 vCPUs (AMD EPYC), summing to 4.3 min.", "VASP, optB88-vdW relaxation in a fixed cell for the elastic constants, 5 runs (80 atoms, 3×3×3 k-mesh, spin-polarised): from 39 min (3 steps) to 2.0 h (4 steps) on 32 vCPUs, summing to 6.1 h.", "Together these used 197 vCPU-hours."]}}